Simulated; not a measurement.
{"formula": "YPdCuSn", "space_group": "F-43m", "property": "relaxed structure and formation energy", "method": {"name": "r²SCAN", "program": "dft", "known_error": "On alloys and other crystals with few anions or none in our tests, it missed measured formation enthalpies by 0.05 eV per atom and volumes by 1.5% on average. Its competing phases and elements may have used any of our builds. Put on one zero, their energies agreed within 0.13 meV per atom in nine of ten, but about one magnetic run in fifty ended in another state."}, "notes": ["A learned potential took the relaxation's first steps, and DFT finished it. No distortion of lower symmetry was looked for, except any that an order of spins or orbitals brings, so the crystal may be unstable against one.", "The values with spin–orbit coupling rest on a further run, with no atom moved. All the others leave it out.", "The hull is built from a list of measured and predicted phases of these elements, in the same method. Most of those were relaxed by a learned potential and then loosely by DFT, which in a few left the potential's cell as it was.", "In our tests the cohesive energies of 22 transition metals missed by 0.4 eV per atom on average, and a compound carries its elements' errors in proportion.", "The states at the Fermi level are averaged over about 0.1 eV.", "The formation energy is relative to hcp Y (ferromagnetic in r²SCAN, unlike the real metal; the moments lower that metal by about 40 meV per Y atom), fcc Pd (ferromagnetic in r²SCAN, unlike the real metal; the moments lower that metal by about 10 meV per Pd atom), fcc Cu and grey Sn.", "Our list of phases has no other structure of this formula, so none was compared.", "r²SCAN puts grey tin, the reference for Sn, about 0.1 eV per atom too far below white tin, the metal (against the real difference in Mehl et al., arXiv:2010.07168). So a metal's formation energy can be about 0.1 eV too high for each Sn atom, as our fit to measured intermetallics also finds, with a wide scatter. That changes its energy above the hull only where elemental Sn is a competing phase."], "values": {"formation_energy_eV_per_atom": -0.637, "energy_above_hull_meV_per_atom": 105, "cohesive_energy_eV_per_atom": 4.48, "band_gap_eV": 0.0, "states_at_fermi_level_per_eV_per_atom": 0.32, "unenhanced_sommerfeld_coefficient_mJ_per_K2_per_mol_of_atoms": 0.75, "density_g_per_cm3": 8.4, "volume_Å3_per_atom": 18.65, "magnetic_order": "none", "formation_energy_with_spin_orbit_eV_per_atom": -0.633, "band_gap_with_spin_orbit_eV": 0.0, "states_at_fermi_level_with_spin_orbit_per_eV_per_atom": 0.32, "dimensions_of_bonding": 3, "is_polar": false, "nearest_neighbours_Å": {"Pd–Sn": 2.89, "Y–Cu": 2.89, "Y–Pd": 2.89}, "neighbours": {"Y": "4 Pd at 2.89 Å, 4 Cu at 2.89 Å and 6 Sn at 3.34 Å", "Pd": "4 Y at 2.89 Å, 4 Sn at 2.89 Å and 6 Cu at 3.34 Å", "Cu": "4 Y at 2.89 Å, 4 Sn at 2.89 Å and 6 Pd at 3.34 Å", "Sn": "4 Pd at 2.89 Å, 4 Cu at 2.89 Å and 6 Y at 3.34 Å"}, "lowest_mixture_of_other_formulas": [{"formula": "YPdSn", "space_group": "Pnma", "share_of_atoms": 0.75, "formation_energy_eV_per_atom": -0.989, "structure_is_from": "the Materials Project"}, {"formula": "Cu", "share_of_atoms": 0.25}], "energy_above_that_mixture_meV_per_atom": 105}, "structure": {"cell": {"a": 6.683}, "sites": [["Y", "4a", 0, 0, 0], ["Pd", "4c", 0.25, 0.25, 0.25], ["Cu", "4d", 0.75, 0.75, 0.75], ["Sn", "4b", 0.5, 0.5, 0.5]], "relaxed_in": "r²SCAN", "before_relaxation": {"source": "a calculated one from the Open Quantum Materials Database", "space_group": "F-43m", "cell": {"a": 6.73}, "sites": [["Y", "4a", 0, 0, 0], ["Pd", "4c", 0.25, 0.25, 0.25], ["Cu", "4d", 0.75, 0.75, 0.75], ["Sn", "4b", 0.5, 0.5, 0.5]]}}, "notes_on_the_results": {"notes": ["No lower state came from starting with parallel spins."]}, "run_times": {"relaxation_and_ground_state": ["The learned potential PET-MAD, first guess at the structure, which DFT may not use (4 atoms): 13 s on 4 vCPUs (AMD EPYC).", "r²SCAN single point, 4 runs (4 atoms): from 5 s (432 k-points, light settings) to 6 s (432 k-points, spin-polarised, light settings) on 4 vCPUs (AMD EPYC), summing to 23 s.", "r²SCAN relaxation, 2 runs (4 atoms): 7 s (8×8×8 k-mesh, 3 steps) and 16 s (14×14×14 k-mesh, 4 steps) on 4 vCPUs (AMD EPYC).", "r²SCAN single point with band energies (4 atoms, 9×9×9 k-mesh, bands at 108 k-points): 14 s on 4 vCPUs (Intel Xeon).", "r²SCAN single point with density of states (4 atoms, 12×12×12 k-mesh): 13 s on 4 vCPUs (Intel Xeon).", "r²SCAN+SOC single point with density of states (4 atoms, 12×12×12 k-mesh): 13 s on 16 vCPUs (Intel Xeon).", "Together these used 9.2 vCPU-minutes."]}}